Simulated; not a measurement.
{"formula": "RbZnPuTe3", "space_group": "Cmcm", "property": "Bader charges", "method": {"name": "r²SCAN+rVV10, with Bader's analysis of the density", "program": "our DFT code", "known_error": "In our tests on over 100 crystals, our DFT code's and VASP's mean charges of an element differed by 0.01 e in the median, and by about 0.3 e at most, in perchlorates, where our DFT code's match a calculation with all the electrons."}, "notes": ["A Bader charge is not an oxidation state: in a salt it's usually smaller, and in an alloy it also counts how the atoms share the space.", "Our own script averages the atoms' charges, and gives any maximum of the density on a bond between two like atoms of a non-metal or metalloid to those atoms.", "The values leave out spin–orbit coupling.", "The remaining notes are on the crystal's structure and ground state.", "A partly filled 5f shell has several states in r²SCAN, and a calculation can end in one that is up to 0.1 eV per atom above the lowest, with another gap and another ranking of the magnetic orders.", "r²SCAN+rVV10 can choose the wrong magnetic order, or give one to a crystal that really has none."], "caution": "The crystal's structure or ground state is in some doubt; see the notes after the results.", "values": {"mean_charges_e": {"Rb": 0.8, "Zn": 0.52, "Pu": 1.59, "Te": -0.97}, "mean_basin_volumes_Å3": {"Rb": 29.3, "Zn": 16.7, "Pu": 22.8, "Te": 46.7}}, "structure": {"cell": {"a": 4.44, "b": 15.887, "c": 11.847}, "sites": [["Rb", "4c", 0, 0.2541, 0.25], ["Zn", "4c", 0, 0.54, 0.25], ["Pu", "4a", 0, 0, 0], ["Te", "4c", 0, 0.9361, 0.25], ["Te", "8f", 0, 0.3692, 0.564]], "relaxed_in": "r²SCAN+rVV10", "starting_structure": "a calculated one from the Alexandria database"}, "ground_state": {"method": "r²SCAN+rVV10", "program": "our DFT code", "energy_above_hull_meV_per_atom": 0, "magnetic_order": "ferromagnetic", "kind_of_order_is_decided_in_this_method": false}, "notes_on_the_results": {"notes": ["The remaining notes are on the crystal's structure and ground state.", "The ground state's moments on plutonium are the spins alone, without the orbital moments that spin–orbit coupling brings. The real moments on plutonium, and their order, may be quite different, or they may vanish.", "The magnetic order is undecided, since the lowest states are too close to rank with confidence.", "The gap depends on the order: in r²SCAN+rVV10 and on the same k-points, another state, with opposed spins and no net moment, has a gap that is 0.07 eV wider.", "In r²SCAN+rVV10, a gap as narrow as this crystal's is often half the real one, or less."]}, "run_times": {"this_property": ["Our DFT code, r²SCAN+rVV10 single point with Bader charges (12 atoms, 120 k-points, spin-polarised): 56 s on 16 vCPUs (AMD EPYC)."]}}